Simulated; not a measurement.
{"material": "amorphous Sn₀.₉Ta₀.₁O₂.₀₅ on GaN", "family": "amorphous insulators on GaN and silicon carbide", "design": {"channel": "GaN", "host": "Sn", "guest": "Ta", "share": 0.1, "nitrogen": 0}, "what": "one cell of amorphous Sn₀.₉Ta₀.₁O₂.₀₅", "formula": "Sn32Ta4O74", "method": "Quenched from the melt with the learned potential PET-MAD, which also gave the vibrations, and relaxed with its cell in r²SCAN (our DFT code). The gap with vibrations is from one snapshot, so its difference from the gap at rest is noisy. A gap is at Γ. It passes over one filled level for every 20 anions, and up to as many empty ones that are spread over fewer than ten atoms. The optical permittivity is from r²SCAN in VASP.", "check_against_measurements": {"summary": "Barriers for holes were compared with 18 photoemission values from three groups, mostly of simple oxides on GaN. A change of insulator within one group's values was 0.63 eV off, against 1.03 eV for predicting no change, but among the metal oxides alone it was hardly better than predicting no change. Barriers for electrons failed the same check (1.6 eV off, no better than no change), and oxynitrides, the interface's own dipole and the other properties are unchecked.", "properties": {"barrier for holes": {"bar": "missed, with an error in a change of 0.63 eV, where 0.5 was allowed and predicting no change gives 1.03", "least_change_taken_as_resolved": "0.65 eV"}}, "failed": {"barrier for electrons": "an error in a change of 1.63 eV, against a bar of 0.50 and 1.60 for predicting no change"}}, "known_limit": "Against 12 measured cases on GaN and SiC, ten of this method's conduction edges were within about 0.8 eV, as often high as low. MgO's was about 3 eV too low, and that of an oxide of Al and Ti 1.5 eV too high. So a change in the barrier for electrons between insulators was no better than predicting none.", "caveats": ["By our own rule, a cell is partly crystallised if its cations' strongest Bragg peak is over half a perfect crystal's. Glassy ones have 0.15 to 0.4 of it, and some lie between.", "The hybrid's gaps of these glasses can miss those of real films by about 2 eV either way. Silica's is 9.9 eV against a measured 8.9 (Afanas'ev and Stesmans, 2000), and MgO's barriers on GaN are 2.3 eV for holes and 0.1 for electrons, against a measured 1.2 and 2.8 (Supardan and colleagues, 2019)."], "quench_ps": 14.7, "partly_crystallised": false, "density_g_cm3": 6.533, "optical_permittivity_zz": 4.146, "gap_ev": {"r2scan": 1.763, "hse06": 2.759, "dielectric_dependent_pbe0": 3.411, "dielectric_dependent_pbe0_with_vibrations": 3.226}, "cations": {"Sn": {"anions_around": 5.781, "median_bond_angstrom": 2.075}, "Ta": {"anions_around": 6.25, "median_bond_angstrom": 1.992}}, "largest_force_left_ev_angstrom": 0.042, "structure_from_learned_potential": {"lattice_angstrom": [[11.345, 0.0, 0.0], [0.0, 11.345, 0.0], [0.0, 0.0, 11.345]], "sites_fractional": [["O", 0.1465, 0.2761, 0.3711], ["Sn", 0.631, 0.7303, 0.288], ["O", 0.2358, 0.0746, 0.8219], ["O", 0.1688, 0.4792, 0.0998], ["Sn", 0.112, 0.4073, 0.2574], ["O", 0.0424, 0.5061, 0.9112], ["Sn", 0.348, 0.3425, 0.6799], ["O", 0.119, 0.8289, 0.2029], ["O", 0.7473, 0.5887, 0.271], ["Sn", 0.5041, 0.9975, 0.3046], ["O", 0.5241, 0.5741, 0.305], ["O", 0.1943, 0.2501, 0.9871], ["O", 0.0998, 0.5861, 0.2953], ["Sn", 0.2105, 0.4237, 0.9277], ["O", 0.4778, 0.9265, 0.4646], ["O", 0.6732, 0.9117, 0.3256], ["O", 0.8103, 0.333, 0.0526], ["Sn", 0.7343, 0.5486, 0.6808], ["Sn", 0.8024, 0.3337, 0.4345], ["O", 0.24, 0.5962, 0.8855], ["O", 0.48, 0.2177, 0.6864], ["Sn", 0.7649, 0.9643, 0.1719], ["Sn", 0.829, 0.7214, 0.0198], ["O", 0.3836, 0.3712, 0.8657], ["Sn", 0.5757, 0.8567, 0.8701], ["O", 0.5611, 0.4217, 0.0883], ["O", 0.7296, 0.2334, 0.5715], ["O", 0.5402, 0.7915, 0.7047], ["Sn", 0.0736, 0.9322, 0.0605], ["Sn", 0.8912, 0.1525, 0.6036], ["O", 0.5826, 0.0289, 0.8445], ["O", 0.7783, 0.5474, 0.022], ["O", 0.0753, 0.7986, 0.5443], ["O", 0.4944, 0.5895, 0.8903], ["O", 0.2915, 0.4568, 0.3079], ["Ta", 0.0883, 0.6754, 0.8457], ["O", 0.5923, 0.0339, 0.6152], ["Ta", 0.4263, 0.6476, 0.7536], ["O", 0.8004, 0.9171, 0.5545], ["Sn", 0.3318, 0.2954, 0.3908], ["O", 0.1218, 0.8439, 0.7942], ["Sn", 0.586, 0.1067, 0.0072], ["Sn", 0.095, 0.8537, 0.3739], ["O", 0.0457, 0.1221, 0.6713], ["O", 0.1666, 0.4962, 0.5165], ["O", 0.6129, 0.0792, 0.1867], ["O", 0.4684, 0.7989, 0.2498], ["Sn", 0.0179, 0.4776, 0.6032], ["Sn", 0.5487, 0.4163, 0.9176], ["O", 0.441, 0.1449, 0.3979], ["O", 0.1164, 0.7635, 0.9955], ["O", 0.8111, 0.1184, 0.7561], ["O", 0.2958, 0.7448, 0.691], ["Sn", 0.3765, 0.8509, 0.0936], ["O", 0.5321, 0.9134, 0.0349], ["O", 0.4434, 0.3847, 0.504], ["O", 0.5558, 0.5667, 0.6615], ["O", 0.902, 0.0742, 0.1998], ["O", 0.707, 0.4727, 0.518], ["O", 0.2521, 0.9486, 0.0023], ["O", 0.4192, 0.1467, 0.0121], ["O", 0.019, 0.2686, 0.1752], ["O", 0.7144, 0.7895, 0.1431], ["Sn", 0.5399, 0.5334, 0.4834], ["O", 0.389, 0.6306, 0.4852], ["O", 0.6156, 0.248, 0.8951], ["Sn", 0.3532, 0.6319, 0.3089], ["Sn", 0.0332, 0.1435, 0.3075], ["Sn", 0.8735, 0.438, 0.909], ["O", 0.8924, 0.4822, 0.7313], ["O", 0.1773, 0.3392, 0.7632], ["O", 0.3155, 0.2422, 0.2144], ["O", 0.0839, 0.6249, 0.6846], ["O", 0.3405, 0.5203, 0.6877], ["O", 0.6933, 0.3365, 0.3], ["Sn", 0.0967, 0.1802, 0.827], ["Sn", 0.1267, 0.6551, 0.1311], ["Sn", 0.646, 0.1624, 0.7303], ["O", 0.7773, 0.7141, 0.6625], ["O", 0.2925, 0.2209, 0.5581], ["O", 0.9213, 0.5952, 0.5017], ["O", 0.9289, 0.6919, 0.876], ["O", 0.3062, 0.6862, 0.1419], ["O", 0.7002, 0.4478, 0.8242], ["O", 0.3934, 0.8114, 0.8788], ["O", 0.9396, 0.3328, 0.5561], ["O", 0.9291, 0.4288, 0.3216], ["O", 0.0919, 0.0187, 0.4123], ["Sn", 0.9085, 0.1832, 0.0475], ["Sn", 0.6267, 0.8672, 0.5589], ["Sn", 0.2184, 0.663, 0.5558], ["Ta", 0.2798, 0.1413, 0.0964], ["O", 0.9027, 0.8805, 0.0699], ["O", 0.2366, 0.7478, 0.3946], ["O", 0.3626, 0.9993, 0.197], ["O", 0.9226, 0.7833, 0.3651], ["O", 0.7096, 0.7599, 0.8974], ["O", 0.1364, 0.0664, 0.168], ["Sn", 0.4247, 0.0841, 0.5672], ["Sn", 0.9189, 0.6075, 0.318], ["O", 0.0199, 0.0697, 0.9574], ["O", 0.3359, 0.9632, 0.6549], ["Sn", 0.7162, 0.4412, 0.163], ["O", 0.6323, 0.7119, 0.4653], ["Sn", 0.8992, 0.7714, 0.5518], ["Ta", 0.2694, 0.9157, 0.7972], ["O", 0.7617, 0.0732, 0.0207], ["O", 0.8923, 0.1684, 0.4198], ["O", 0.948, 0.6451, 0.1405], ["O", 0.9585, 0.2778, 0.8969]]}, "structure_after_r2scan": {"lattice_angstrom": [[11.307, -0.093, 0.232], [-0.093, 10.992, 0.177], [0.232, 0.177, 11.679]], "sites_fractional": [["O", 0.1415, 0.2732, 0.3698], ["Sn", 0.6363, 0.7303, 0.2942], ["O", 0.2282, 0.0644, 0.8187], ["O", 0.1784, 0.4815, 0.0951], ["Sn", 0.1176, 0.4076, 0.2548], ["O", 0.0488, 0.5023, 0.9128], ["Sn", 0.3432, 0.3403, 0.6653], ["O", 0.1273, 0.8268, 0.2001], ["O", 0.7523, 0.5886, 0.2743], ["Sn", 0.5104, 0.9981, 0.31], ["O", 0.5315, 0.5695, 0.3108], ["O", 0.2086, 0.2534, 0.9987], ["O", 0.1015, 0.5877, 0.2892], ["Sn", 0.2129, 0.42, 0.9266], ["O", 0.4932, 0.9283, 0.4695], ["O", 0.6827, 0.9126, 0.3233], ["O", 0.8114, 0.3366, 0.0534], ["Sn", 0.7268, 0.5475, 0.6795], ["Sn", 0.7979, 0.3288, 0.4375], ["O", 0.2492, 0.5995, 0.8726], ["O", 0.4704, 0.2153, 0.688], ["Sn", 0.7654, 0.9659, 0.1674], ["Sn", 0.83, 0.7277, 0.0217], ["O", 0.394, 0.4207, 0.8539], ["Sn", 0.5661, 0.833, 0.8762], ["O", 0.5607, 0.4219, 0.0935], ["O", 0.715, 0.2181, 0.5654], ["O", 0.5415, 0.7785, 0.7119], ["Sn", 0.0819, 0.9355, 0.0626], ["Sn", 0.8767, 0.1282, 0.5963], ["O", 0.5793, 0.0193, 0.8504], ["O", 0.7741, 0.5524, 0.0252], ["O", 0.0784, 0.7935, 0.5385], ["O", 0.51, 0.6218, 0.897], ["O", 0.2938, 0.4587, 0.3075], ["Ta", 0.0873, 0.6762, 0.8395], ["O", 0.5846, 0.0243, 0.6318], ["Ta", 0.4069, 0.6302, 0.7693], ["O", 0.8084, 0.933, 0.5559], ["Sn", 0.3281, 0.2933, 0.3891], ["O", 0.1176, 0.8407, 0.7779], ["Sn", 0.5897, 0.0987, 0.0019], ["Sn", 0.1046, 0.8504, 0.3688], ["O", 0.0337, 0.1073, 0.6649], ["O", 0.1592, 0.4913, 0.5088], ["O", 0.6101, 0.0716, 0.1775], ["O", 0.4716, 0.7986, 0.2623], ["Sn", 0.0085, 0.4749, 0.5967], ["Sn", 0.5525, 0.4288, 0.9275], ["O", 0.4539, 0.1522, 0.396], ["O", 0.1218, 0.766, 0.9867], ["O", 0.804, 0.1219, 0.7545], ["O", 0.3048, 0.7416, 0.6807], ["Sn", 0.372, 0.8596, 0.1167], ["O", 0.5223, 0.8976, 0.0339], ["O", 0.4393, 0.3823, 0.5004], ["O", 0.5432, 0.5473, 0.6713], ["O", 0.8931, 0.0852, 0.2], ["O", 0.7037, 0.4695, 0.5242], ["O", 0.2602, 0.9649, 0.0279], ["O", 0.4281, 0.1529, 0.0252], ["O", 0.0197, 0.2788, 0.1737], ["O", 0.7089, 0.7889, 0.1414], ["Sn", 0.5397, 0.5347, 0.4905], ["O", 0.3929, 0.6324, 0.4802], ["O", 0.6083, 0.2527, 0.8911], ["Sn", 0.3612, 0.633, 0.3095], ["Sn", 0.0253, 0.1442, 0.3051], ["Sn", 0.8729, 0.4468, 0.9071], ["O", 0.8881, 0.4875, 0.7295], ["O", 0.1872, 0.3245, 0.7711], ["O", 0.3166, 0.2444, 0.2221], ["O", 0.0885, 0.6134, 0.6879], ["O", 0.3212, 0.5187, 0.6708], ["O", 0.6953, 0.3325, 0.3036], ["Sn", 0.0831, 0.1674, 0.8115], ["Sn", 0.131, 0.6562, 0.125], ["Sn", 0.6375, 0.1599, 0.7354], ["O", 0.77, 0.722, 0.654], ["O", 0.2887, 0.2155, 0.5516], ["O", 0.9166, 0.597, 0.5008], ["O", 0.928, 0.6828, 0.8781], ["O", 0.3132, 0.686, 0.1452], ["O", 0.7025, 0.4642, 0.8347], ["O", 0.3799, 0.8192, 0.8613], ["O", 0.9249, 0.325, 0.5633], ["O", 0.931, 0.4252, 0.3327], ["O", 0.0844, 0.0161, 0.4081], ["Sn", 0.9143, 0.1897, 0.0486], ["Sn", 0.6297, 0.8602, 0.5725], ["Sn", 0.2256, 0.6533, 0.5561], ["Ta", 0.2833, 0.1449, 0.1045], ["O", 0.9103, 0.882, 0.0788], ["O", 0.2428, 0.7461, 0.393], ["O", 0.3607, 0.0015, 0.2207], ["O", 0.9269, 0.7873, 0.3632], ["O", 0.7283, 0.7953, 0.9015], ["O", 0.1294, 0.0708, 0.1726], ["Sn", 0.435, 0.0879, 0.5601], ["Sn", 0.9215, 0.6073, 0.317], ["O", 0.0244, 0.0723, 0.9598], ["O", 0.3182, 0.9697, 0.6257], ["Sn", 0.7147, 0.4409, 0.1669], ["O", 0.6358, 0.7111, 0.469], ["Sn", 0.9025, 0.7777, 0.5446], ["Ta", 0.2703, 0.9112, 0.7688], ["O", 0.7667, 0.0761, 0.0178], ["O", 0.8865, 0.163, 0.4191], ["O", 0.9506, 0.6427, 0.1389], ["O", 0.9587, 0.2799, 0.8924]]}, "run_times": ["r²SCAN and HSE06 on the channel's crystal in our DFT code (4 atoms): 11 s on 16 vCPUs (Intel Xeon).", "melt, quench and vibrations of the glass with PET-MAD, 6 runs (110 atoms): 2,074 to 2,955 s each on 4 vCPUs (AMD EPYC).", "r²SCAN relaxation of the glass in our DFT code, 6 runs (110 atoms): 148 to 590 s each on 16 vCPUs (AMD EPYC, Intel Xeon).", "levels of the glass in our DFT code, once with HSE06 and twice with dielectric-dependent PBE0, 6 runs (110 atoms): 333 to 994 s each on 16 vCPUs (AMD EPYC, Intel Xeon).", "melt and quench of the insulator on the channel with PET-MAD, 10 runs (293 atoms): 1,100 to 2,008 s each on 16 vCPUs (AMD EPYC).", "r²SCAN relaxation of the stack in our DFT code, 10 runs (383 atoms): 364 to 885 s each on 16 vCPUs (AMD EPYC, Intel Xeon)."]}